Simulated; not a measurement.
{"step": "MoO(C2H5)Cl2* → MoO(C2H4)Cl2* + H*", "face": "Mo(110)", "about": "Part of a network of reactions for the thermal atomic layer deposition of Mo on itself. The slab was cut from the crystal at rev-vdW-DF2's lattice (a = 3.149 Å), and is 6.7 Å thick, with its lowest 50% of atoms held. In rev-vdW-DF2's tests of this slab with Cl, CO and an adatom, a finer k-mesh than the energies' moved an energy of adsorption by up to 0.03 eV (1.5%), a wider cell (where the site was the same) by 0.02 eV (0.8%), and more held layers by 0.02 eV (0.9%), where the percentages are of those energies' mean size. ", "method": "Plane-wave PAW DFT in our DFT code. rev-vdW-DF2 made the structures and vibrations, from starts that learned potentials proposed, and r²SCAN+rVV10, optB88-vdW and RPBE are single points on those structures. optB88-vdW is close kin to rev-vdW-DF2, so their agreement shows little, and RPBE has no dispersion, so it binds large fragments too weakly. A star marks what is adsorbed. Each fragment is alone in its cell on a clean face, where a film that grows is crowded and rough. Energies are electronic, with no zero-point energy unless they say so. The slab is Mo64, with its lowest 32 atoms held, in a cell of 1.12 nm² by 25 Å, with a dipole correction. Its k-mesh is 2×2 shifted for structures and 3×3 for energies, which are extrapolated from a Gaussian smearing of 0.2 eV. Each energy had a search for lower electronic states. rev-vdW-DF2's also tested for a magnet, and the other methods have spin only where it found one. Wavenumbers are with the slab held still, so by the reduced mass the stretch of a bond to one of its atoms is too low, by up to about half where that atom is much the lighter. Reactants and products are each at their lowest found, and apart, from runs that aren't among those timed here. Atoms count as bonded within 1.22 times the sum of their covalent radii plus 0.1 Å, and hollows of different stacking aren't told apart.", "search": "The learned potential PET-MAD began 18 scans and 40 guesses with the bonds half made, and refined the lowest, which it also tried at 24 other places. Another learned potential climbed from 32 copies of the lowest tops. DFT tried 2 of the lowest paths, and a lower one may exist. Moves between sites and conformers are taken to be faster than the step. One calculator jumped between all these structures, which is the likely cause of any warning on its trajectory's energy.", "known_errors": ["Against 15 barriers of small molecules on Ru, Rh, Ir and NiAl, derived from measurements (three are those of functionals that match molecular beams, one of them RPBE), the mean absolute error was 0.41 eV (46% of the mean size) in rev-vdW-DF2, 0.50 (55%) in r²SCAN+rVV10, 0.35 (39%) in optB88-vdW and 0.16 (18%) in RPBE. On average rev-vdW-DF2 put the 7 from the gas 0.56 eV (77%) too low, the 5 splittings on the surface 0.29 eV (31%) too low and the 3 recombinations 0.28 eV (22%) too high. In rev-vdW-DF2, 29 differences between them of over 0.2 eV (0.87 on average) were 58% off, and 86% had the right sign. So rev-vdW-DF2 missed our pass mark (0.2 eV and 25%, with differences under 50% off and 85% right in sign). RPBE met it. Trends between faces are barely tested. No measured case had a halogen, a precursor or a large ligand, or was on Mo or a silicide.", "In all 26 whole reactions that were checked against tabulated enthalpies (of metal halides, carbonyls and RuO₄), all four methods put the way from the gaseous precursor to the film too far uphill, by a mean 1.6 to 1.9 eV a molecule (47% to 57% of the mean size). Their spread doesn't show this error, and how it's shared among the steps is unknown.", "A random 162 steps were searched again on PET-MAD alone, about three times as hard and from another seed. In rev-vdW-DF2 its top was over 0.1 eV lower (about 14% of a typical barrier) in 24, and that much higher in 11. Only 10 of the lower ones were converged saddles that lead to the products, and those were at most 0.5 eV lower.", "As a test of the program alone, VASP made r²SCAN+rVV10 single points on the same structures for 1099 steps of smaller fragments without spin. Its barriers differed from our DFT code's by a mean 0.004 eV (0.6% of their mean size), and by at most 0.03."], "outcome": "The top is a saddle that was converged on DFT's forces, with a negative curvature along its mode. DFT relaxations from its two sides gave the structures before and after it. Those could stop at 0.05 eV/Å, so either may be a shelf and no true minimum.", "top_above_the_reactants_eV": {"rev-vdW-DF2": 0.51, "r²SCAN+rVV10": 0.51, "optB88-vdW": 0.61, "RPBE": 0.75, "range": "0.24 eV, 40% of their mean size (0.10 eV without RPBE)"}, "reaction_energy_eV": {"rev-vdW-DF2": -0.72, "r²SCAN+rVV10": -0.79, "optB88-vdW": -0.61, "RPBE": -0.43, "range": "0.36 eV, 56% of their mean size (0.18 eV without RPBE)", "signs": "agree"}, "rates": {"about": "By transition-state theory, at kT/h over the highest in free energy of the top and the two sides, with no tunnelling, diffusion or count of equivalent paths. Where two fragments meet, a constant is per site, and is to be multiplied by both coverages. The adsorbate's atoms vibrate harmonically on a rigid slab, with imaginary modes and those under 50 cm⁻¹ raised to that, which understates the entropy of what is loosely bound.", "°C": [200, 300, 400], "forward": {"rev-vdW-DF2_zero_point_change_to_the_top_eV": -0.18, "rev-vdW-DF2_prefactor_over_the_top_at_300_°C_per_s": "3.3e+12", "log10_rate_constant_per_s": {"rev-vdW-DF2": [8.9, 9.6, 10.1], "r²SCAN+rVV10": [8.9, 9.6, 10.1], "optB88-vdW": [7.9, 8.7, 9.3], "RPBE": [6.3, 7.5, 8.3], "range": [2.6, 2.1, 1.8], "range_without_RPBE": [1.0, 0.9, 0.8]}}, "backward": {"rev-vdW-DF2_zero_point_change_to_the_top_eV": -0.02, "rev-vdW-DF2_prefactor_over_the_top_at_300_°C_per_s": "7.6e+13", "log10_rate_constant_per_s": {"rev-vdW-DF2": [0.8, 3.2, 4.9], "r²SCAN+rVV10": [0.2, 2.7, 4.4], "optB88-vdW": [1.0, 3.4, 5.0], "RPBE": [1.5, 3.7, 5.3], "range": [1.3, 1.0, 0.9], "range_without_RPBE": [0.8, 0.7, 0.6]}}}, "in_rev-vdW-DF2": {"apart": {"MoO(C2H5)Cl2*": "Mo to 4 Mo; C to 1 Mo; Cl to 2 Mo; Cl to 3 Mo; O to 3 Mo", "MoO(C2H4)Cl2*": "Mo to 4 Mo; C to 3 Mo; H to 1 Mo (×2); C to 1 Mo; Cl to 2 Mo (×2); O to 3 Mo", "H*": "H to 3 Mo"}, "along_the_path": {"before": {"eV_against_the_top_on_the_structures_mesh": -0.31, "parting_C5–H7_Å": 1.11, "bonded": "Mo to 4 Mo; C to 1 Mo; Cl to 3 Mo; Cl to 2 Mo; O to 3 Mo"}, "top": {"eV_against_the_top_on_the_structures_mesh": 0.0, "parting_C5–H7_Å": 1.47, "bonded": "Mo to 4 Mo; C to 1 Mo (×2); H to 1 Mo; Cl to 3 Mo; Cl to 2 Mo; O to 3 Mo"}, "after": {"eV_against_the_top_on_the_structures_mesh": -1.11, "parting_C5–H7_Å": 2.57, "bonded": "Mo to 4 Mo; C to 2 Mo (×2); H to 3 Mo; Cl to 3 Mo; Cl to 2 Mo; O to 3 Mo"}}, "at_the_top": {"bonds_to_the_slab_Å": {"Mo1–Mo(s)": [2.41, 2.6, 2.66, 3.1], "C2–Mo(s)": [2.5], "C5–Mo(s)": [2.37], "H7–Mo(s)": [1.87], "Cl9–Mo(s)": [2.67, 2.68, 2.68], "Cl10–Mo(s)": [2.65, 2.67], "O11–Mo(s)": [2.1, 2.14, 2.17]}, "own_bonds_Å": {"Mo1–C2": 2.27, "Mo1–H3": 2.16, "C2–C5": 1.5, "Mo1–Cl9": 2.8, "Mo1–Cl10": 2.58, "Mo1–O11": 2.15}, "bader_charge_e": -2.3, "bader_charges_e": {"Mo1": 0.72, "C2": -0.37, "C5": -0.19, "Cl9": -0.62, "Cl10": -0.62, "O11": -1.11}, "work_function_eV": {"clean": 4.84, "with_it": 4.2}, "d_band_centre_of_the_bonded_atoms_when_clean_eV": -0.21, "largest_move_of_a_slab_atom_Å": 0.15, "wavenumbers_cm-1": "845i 77 89 96 101 118 123 156 185 191 209 226 240 329 347 371 377 450 495 576 813 982 1007 1046 1100 1180 1319 1372 1512 2562 2794 2871 2998", "structure_Å": "Mo1 0.00 0.00 1.88; C2 -2.23 -0.01 2.30; H3 -1.65 -0.03 3.27; H4 -2.78 -0.98 2.27; C5 -3.17 1.16 2.31; H6 -2.88 1.94 3.03; H7 -3.33 2.21 1.30; H8 -4.23 0.89 2.47; Cl9 2.77 -0.28 2.14; Cl10 0.13 2.53 2.35; O11 0.00 -2.10 1.43; Mo(s) -1.38 -1.28 0.08; Mo(s) -2.24 1.25 0.13; Mo(s) 1.44 -1.31 0.06; Mo(s) 0.55 1.40 -0.01; Mo(s) 4.13 -1.30 0.07; Mo(s) 3.28 1.31 0.04; Mo(s) -0.40 3.88 0.11; Mo(s) -0.35 -3.80 0.12"}}, "run_times": ["a search for a fragment's poses with the learned potential PET-MAD (75 atoms): 792 s on 16 vCPUs (Intel Xeon).", "a search for a step's saddles with the learned potential PET-MAD (75 atoms): 941 s on 16 vCPUs (Intel Xeon).", "rev-vdW-DF2 search for a saddle and its ends in our DFT code, with the learned potential PET-MAD choosing the steps (75 atoms): 987 s on 16 vCPUs (AMD EPYC).", "rev-vdW-DF2 relaxation of a slab in our DFT code (64 atoms): 29 s on 16 vCPUs (AMD EPYC).", "rev-vdW-DF2 single point on a slab in our DFT code, with a search for lower electronic states, 3 runs (64 to 75 atoms): 20 to 848 s each on 16 vCPUs (AMD EPYC, Intel Xeon).", "r²SCAN+rVV10 single point on a slab in our DFT code, with a search for lower electronic states, 2 runs (64 to 75 atoms): 166 to 190 s each on 16 vCPUs (AMD EPYC).", "optB88-vdW single point on a slab in our DFT code, with a search for lower electronic states, 2 runs (64 to 75 atoms): 41 to 105 s each on 16 vCPUs (AMD EPYC, Intel Xeon).", "RPBE single point on a slab in our DFT code, with a search for lower electronic states, 2 runs (64 to 75 atoms): 45 to 104 s each on 16 vCPUs (AMD EPYC, Intel Xeon).", "searches for saddles and their ends with a learned potential, and not DFT (75 atoms): 18 s on one shared H100.", "rev-vdW-DF2 force constants of an adsorbate by finite differences in our DFT code, 2 runs (75 atoms): 617 to 887 s each on 16 vCPUs (AMD EPYC, Intel Xeon)."]}